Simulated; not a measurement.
{"formula": "RuCu5Zn6", "space_group": "Immm", "property": "plasma frequency and Fermi velocity", "method": {"name": "r²SCAN", "program": "The DFT code and BoltzTraP2 26.3.1", "known_error": "In our tests on 28 metals, its plasma frequencies missed the measured ones by 13% in the median and were mostly too high, most of all in the magnets Fe and FeSn, at 1.7 and 2.6 times the measured."}, "notes": ["BoltzTraP2 interpolated the bands from 578 irreducible k-points. The sums over the Fermi surface are at 300 K, without spin–orbit coupling. The plasma frequency is Drude's, unscreened. All electrons are taken to have one mean free path λ, which isn't calculated. Correlations that make electrons heavier are left out."], "structure": {"cell": {"a": 4.221, "b": 5.639, "c": 12.754}, "sites": [["Ru", "2a", 0, 0, 0], ["Cu", "2d", 0.5, 0, 0.5], ["Cu", "4i", 0, 0, 0.3328], ["Cu", "4j", 0.5, 0, 0.164], ["Zn", "4h", 0, 0.245, 0.5], ["Zn", "8l", 0, 0.2507, 0.1686]], "relaxed_in": "r²SCAN", "starting_structure": "a calculated one from the Alexandria database"}, "values": {"plasma_frequency_eV": 5.2, "rms_fermi_velocity_1e5_m_per_s": 6.47, "resistivity_times_mean_free_path_1e-16_ohm_m2": 12.5, "lowest_plasma_frequency_eV": 3.92, "highest_plasma_frequency_eV": 6.31, "resistivity_times_mean_free_path_along_best_axis_1e-16_ohm_m2": 8.91, "resistivity_times_mean_free_path_along_worst_axis_1e-16_ohm_m2": 20.1}, "ground_state": {"method": "r²SCAN", "program": "dft", "energy_above_hull_meV_per_atom": 33, "magnetic_order": "none"}, "notes_on_the_results": {"notes": ["The plasma frequency is 6.31 eV along a, 5.08 along b and 3.92 along c, with a root mean square of 5.20. On their own k-mesh, these sums have 0.31 states per eV and atom at the Fermi level.", "The resistivity times λ is 8.91 × 10⁻¹⁶ Ω m² along a, 12.8 along b and 20.1 along c, with a harmonic mean of 12.5."]}, "run_times": {"this_property": ["r²SCAN single point with band energies, 5 runs (12 atoms, 320 k-points): from 10 s (bands at 93 k-points) to 30 s (bands at 578 k-points) on 16 vCPUs, summing to 1.7 min.", "BoltzTraP2, band interpolation and Boltzmann transport, 3 runs (12 atoms): from 6 s (6 bands, 93 irreducible k-points) to 7 s (6 bands, 578 irreducible k-points) on 4 vCPUs (AMD EPYC), summing to 19 s.", "Together these used 28 vCPU-minutes."]}}